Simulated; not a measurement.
{"formula": "Pd5SnBi", "space_group": "P4/mmm", "property": "Bader charges", "method": {"name": "r²SCAN, with Bader's analysis of the density", "program": "our DFT code", "known_error": "In our tests on over 100 crystals, our DFT code's and VASP's mean charges of an element differed by 0.01 e in the median, and by about 0.3 e at most, in perchlorates, where our DFT code's match a calculation with all the electrons."}, "notes": ["A Bader charge is not an oxidation state: in a salt it's usually smaller, and in an alloy it also counts how the atoms share the space.", "Our own script averages the atoms' charges, and gives any maximum of the density on a bond between two like atoms of a non-metal or metalloid to those atoms.", "Electrons between the atoms, as in an electride, count as an atom's unless the density has a maximum there.", "The values leave out spin–orbit coupling."], "caution": "The crystal's structure or ground state is in some doubt; see the notes after the results.", "values": {"mean_charges_e": {"Pd": -0.28, "Sn": 0.78, "Bi": 0.62}, "mean_basin_volumes_Å3": {"Pd": 18.0, "Sn": 16.9, "Bi": 19.1}}, "structure": {"cell": {"a": 4.105, "c": 7.475}, "sites": [["Pd", "1a", 0, 0, 0], ["Pd", "4i", 0, 0.5, 0.2748], ["Sn", "1b", 0, 0, 0.5], ["Bi", "1c", 0.5, 0.5, 0]], "relaxed_in": "r²SCAN", "starting_structure": "a calculated one from the Alexandria database"}, "ground_state": {"method": "r²SCAN", "program": "our DFT code", "energy_above_hull_meV_per_atom": 67, "magnetic_order": "none"}, "notes_on_the_results": {"notes": ["The remaining notes are on the crystal's structure and ground state.", "Another structure of this formula, one built by analogy with a form of Pd₅SnP, in space group P4/mmm too but with its atoms arranged differently, lies 33 meV per atom below the crystal."]}, "run_times": {"this_property": ["Our DFT code, r²SCAN single point with Bader charges (7 atoms, 720 k-points): 25 s on 4 vCPUs (Intel Xeon)."]}}